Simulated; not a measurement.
{"step": "Ir(CH2CH)* → Ir* + CH2CH*", "face": "Ir(100)", "about": "Part of a network of reactions for the thermal atomic layer deposition of Ir on itself. The slab was cut from the crystal at rev-vdW-DF2's lattice (a = 3.859 Å), and is 7.7 Å thick, with its lowest 60% of atoms held. In rev-vdW-DF2 its surface energy is 22% above that of the lowest face that was tried, (111). In rev-vdW-DF2's tests of this slab with Cl, CO and an adatom, a finer k-mesh than the energies' moved an energy of adsorption by up to 0.009 eV (0.5%), a wider cell (where the site was the same) by 0.02 eV (0.9%), and more held layers by 0.06 eV (3.3%), where the percentages are of those energies' mean size. This face is as it was cut. A real clean Ir(100) takes on a denser, nearly hexagonal top layer, which many adsorbates undo, and which wasn't calculated.", "method": "Plane-wave PAW DFT in our DFT code. rev-vdW-DF2 made the structures and vibrations, from starts that learned potentials proposed, and r²SCAN+rVV10, optB88-vdW and RPBE are single points on those structures. optB88-vdW is close kin to rev-vdW-DF2, so their agreement shows little, and RPBE has no dispersion, so it binds large fragments too weakly. A star marks what is adsorbed. Each fragment is alone in its cell on a clean face, where a film that grows is crowded and rough. Energies are electronic, with no zero-point energy unless they say so. The slab is Ir80, with its lowest 48 atoms held, in a cell of 1.19 nm² by 25 Å, with a dipole correction. Its k-mesh is 2×2 shifted for structures and 3×3 shifted for energies, which are extrapolated from a Gaussian smearing of 0.2 eV. Each energy had a search for lower electronic states. rev-vdW-DF2's also tested for a magnet, and the other methods have spin only where it found one. Wavenumbers are with the slab held still, so by the reduced mass the stretch of a bond to one of its atoms is too low, by up to about half where that atom is much the lighter. Reactants and products are each at their lowest found, and apart, from runs that aren't among those timed here. Atoms count as bonded within 1.22 times the sum of their covalent radii plus 0.1 Å, and hollows of different stacking aren't told apart.", "search": "The learned potential PET-MAD began 32 scans, and refined the lowest, which it also tried at 24 other places. Another learned potential climbed from 32 copies of the lowest tops. DFT tried 3 of the lowest paths, and a lower one may exist. Moves between sites and conformers are taken to be faster than the step. One calculator jumped between all these structures, which is the likely cause of any warning on its trajectory's energy.", "known_errors": ["Against 15 barriers of small molecules on Ru, Rh, Ir and NiAl, derived from measurements (three are those of functionals that match molecular beams, one of them RPBE), the mean absolute error was 0.41 eV (46% of the mean size) in rev-vdW-DF2, 0.50 (55%) in r²SCAN+rVV10, 0.35 (39%) in optB88-vdW and 0.16 (18%) in RPBE. On average rev-vdW-DF2 put the 7 from the gas 0.56 eV (77%) too low, the 5 splittings on the surface 0.29 eV (31%) too low and the 3 recombinations 0.28 eV (22%) too high. In rev-vdW-DF2, 29 differences between them of over 0.2 eV (0.87 on average) were 58% off, and 86% had the right sign. So rev-vdW-DF2 missed our pass mark (0.2 eV and 25%, with differences under 50% off and 85% right in sign). RPBE met it. Trends between faces are barely tested. No measured case had a halogen, a precursor or a large ligand, or was on Mo or a silicide.", "In all 26 whole reactions that were checked against tabulated enthalpies (of metal halides, carbonyls and RuO₄), all four methods put the way from the gaseous precursor to the film too far uphill, by a mean 1.6 to 1.9 eV a molecule (47% to 57% of the mean size). Their spread doesn't show this error, and how it's shared among the steps is unknown.", "A random 162 steps were searched again on PET-MAD alone, about three times as hard and from another seed. In rev-vdW-DF2 its top was over 0.1 eV lower (about 14% of a typical barrier) in 24, and that much higher in 11. Only 10 of the lower ones were converged saddles that lead to the products, and those were at most 0.5 eV lower.", "As a test of the program alone, VASP made r²SCAN+rVV10 single points on the same structures for 1099 steps of smaller fragments without spin. Its barriers differed from our DFT code's by a mean 0.004 eV (0.6% of their mean size), and by at most 0.03."], "outcome": "The top is a saddle that was converged on DFT's forces, with a negative curvature along its mode. DFT relaxations from its two sides gave the structures before and after it. Those could stop at 0.05 eV/Å, so either may be a shelf and no true minimum.", "top_above_the_reactants_eV": {"rev-vdW-DF2": 0.44, "r²SCAN+rVV10": 0.45, "optB88-vdW": 0.49, "RPBE": 0.66, "range": "0.22 eV, 43% of their mean size (0.05 eV without RPBE)"}, "reaction_energy_eV": {"rev-vdW-DF2": -0.22, "r²SCAN+rVV10": -0.22, "optB88-vdW": -0.15, "RPBE": -0.01, "range": "0.21 eV, 140% of their mean size (0.07 eV without RPBE)", "signs": "too near zero to tell"}, "rates": {"about": "By transition-state theory, at kT/h over the highest in free energy of the top and the two sides, with no tunnelling, diffusion or count of equivalent paths. Where two fragments meet, a constant is per site, and is to be multiplied by both coverages. The adsorbate's atoms vibrate harmonically on a rigid slab, with imaginary modes and those under 50 cm⁻¹ raised to that, which understates the entropy of what is loosely bound.", "°C": [200, 300, 400], "forward": {"rev-vdW-DF2_zero_point_change_to_the_top_eV": -0.09, "rev-vdW-DF2_prefactor_over_the_top_at_300_°C_per_s": "3.8e+12", "log10_rate_constant_per_s": {"rev-vdW-DF2": [8.8, 9.5, 10.0], "r²SCAN+rVV10": [8.7, 9.4, 9.9], "optB88-vdW": [8.2, 9.0, 9.6], "RPBE": [6.4, 7.5, 8.3], "range": [2.4, 2.0, 1.7], "range_without_RPBE": [0.6, 0.5, 0.4]}}, "backward": {"rev-vdW-DF2_zero_point_change_to_the_top_eV": 0.03, "rev-vdW-DF2_prefactor_over_the_top_at_300_°C_per_s": "7.6e+12", "log10_rate_constant_per_s": {"rev-vdW-DF2": [5.5, 6.8, 7.7], "r²SCAN+rVV10": [5.4, 6.7, 7.7], "optB88-vdW": [5.7, 7.0, 7.8], "RPBE": [5.4, 6.7, 7.6], "range": [0.3, 0.3, 0.2], "range_without_RPBE": [0.3, 0.3, 0.1]}}}, "in_rev-vdW-DF2": {"apart": {"Ir(CH2CH)*": "Ir to 4 Ir; C to 1 Ir", "Ir*": "Ir to 4 Ir", "CH2CH*": "C to 2 Ir (×2); H to 1 Ir"}, "along_the_path": {"before": {"eV_against_the_top_on_the_structures_mesh": -0.23, "parting_Ir1–C2_Å": 2.06, "bonded": "Ir to 4 Ir; C to 1 Ir (×2)"}, "top": {"eV_against_the_top_on_the_structures_mesh": 0.0, "parting_Ir1–C2_Å": 2.46, "bonded": "Ir to 4 Ir; C to 2 Ir (×2); H to 1 Ir"}, "after": {"eV_against_the_top_on_the_structures_mesh": -0.31, "parting_Ir1–C2_Å": 3.21, "bonded": "Ir to 4 Ir; C to 2 Ir (×2)"}}, "at_the_top": {"bonds_to_the_slab_Å": {"Ir1–Ir(s)": [2.52, 2.52, 2.59, 2.65], "C2–Ir(s)": [2.04, 2.47], "C4–Ir(s)": [2.16, 2.39], "H6–Ir(s)": [1.86]}, "own_bonds_Å": {"Ir1–C2": 2.46, "C2–H3": 1.1, "C2–C4": 1.46, "C4–H5": 1.1, "C4–H6": 1.19}, "bader_charge_e": -0.31, "bader_charges_e": {"Ir1": -0.03, "C2": -0.24, "H3": 0.07, "C4": -0.21, "H5": 0.07, "H6": 0.02}, "work_function_eV": {"clean": 5.81, "with_it": 5.12}, "d_band_centre_of_the_bonded_atoms_when_clean_eV": -2.02, "largest_move_of_a_slab_atom_Å": 0.13, "wavenumbers_cm-1": "237i 81 108 149 173 301 412 517 652 786 903 1042 1097 1163 1404 1993 2986 3018", "structure_Å": "Ir1 0.00 0.00 1.72; C2 0.98 -2.25 1.80; H3 1.73 -2.22 2.60; C4 0.16 -3.46 1.79; H5 0.27 -4.16 2.63; H6 -1.00 -3.23 1.72; Ir(s) 1.46 -1.25 0.09; Ir(s) 1.35 1.48 0.07; Ir(s) -1.46 -1.17 0.03; Ir(s) -1.40 1.52 0.05; Ir(s) 1.40 -3.99 0.10; Ir(s) -1.42 -3.96 0.06"}}, "run_times": ["a search for a fragment's poses with the learned potential PET-MAD (86 atoms): 552 s on 16 vCPUs (Intel Xeon).", "a search for a step's saddles with the learned potential PET-MAD (86 atoms): 1,156 s on 16 vCPUs (AMD EPYC).", "rev-vdW-DF2 search for a saddle and its ends in our DFT code, with the learned potential PET-MAD choosing the steps (86 atoms): 2,977 s on 16 vCPUs (Intel Xeon).", "rev-vdW-DF2 relaxation of a slab in our DFT code (80 atoms): 58 s on 16 vCPUs (Intel Xeon).", "rev-vdW-DF2 single point on a slab in our DFT code, with a search for lower electronic states, 3 runs (80 to 86 atoms): 29 to 641 s each on 16 vCPUs (AMD EPYC).", "r²SCAN+rVV10 single point on a slab in our DFT code, with a search for lower electronic states, 2 runs (80 to 86 atoms): 193 to 203 s each on 16 vCPUs (AMD EPYC).", "optB88-vdW single point on a slab in our DFT code, with a search for lower electronic states, 2 runs (80 to 86 atoms): 49 to 68 s each on 16 vCPUs (AMD EPYC).", "RPBE single point on a slab in our DFT code, with a search for lower electronic states, 2 runs (80 to 86 atoms): 56 to 69 s each on 16 vCPUs (AMD EPYC).", "searches for saddles and their ends with a learned potential, and not DFT (86 atoms): 11 s on one shared H100.", "rev-vdW-DF2 force constants of an adsorbate by finite differences in our DFT code (86 atoms): 3,045 s on 16 vCPUs (Intel Xeon)."]}